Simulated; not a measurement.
{"formula": "IrGa3", "space_group": "P4_2/mnm", "property": "electric field gradients and quadrupole couplings", "method": {"name": "r²SCAN", "program": "dft", "known_error": "These runs use's own PAW data, which differ from the ground state's."}, "notes": ["The gradients are for atoms at rest. Vzz is the tensor's principal value of largest size. A coupling is the size of eQVzz/h, for the isotope's tabulated quadrupole moment Q (Stone, IAEA, INDC(NDS)-0833, 2021). A site's number counts its element's sites in the structure's order.", "Spin–orbit coupling is left out, which can move the gradients at and beside Ir. In our tests it moved some heavy elements' by next to nothing, and Bi's in Bi₂Se₃ by over half.", "The remaining notes are on the crystal's structure and ground state.", "In an intermetallic compound, boride, carbide or silicide of a transition metal, the gap in r²SCAN can be too wide as well as too narrow.", "With spin–orbit coupling a gap in r²SCAN is usually too narrow, so it needn't be nearer the real one than the gap without."], "caution": "The crystal's structure or ground state is in some doubt; see the notes after the results.", "values": {"sites": {"Ir": {"Vzz_1e21_V_per_m2": 4.53, "asymmetry": 0.64, "Vzz_axis": "at right angles to c", "isotope": "191Ir", "quadrupole_coupling_size_MHz": 89.4, "highest_NQR_line_MHz": 47.7}, "Ga1": {"Vzz_1e21_V_per_m2": -23.0, "asymmetry": 0.06, "isotope": "69Ga", "quadrupole_coupling_size_MHz": 95.2, "highest_NQR_line_MHz": 47.6}, "Ga2": {"Vzz_1e21_V_per_m2": -13.9, "asymmetry": 0.29, "isotope": "69Ga", "quadrupole_coupling_size_MHz": 57.5, "highest_NQR_line_MHz": 29.2}}}, "structure": {"cell": {"a": 6.519, "c": 6.61}, "sites": [["Ir", "4f", 0.1603, 0.1603, 0], ["Ga", "4c", 0, 0.5, 0], ["Ga", "8j", 0.3623, 0.3623, 0.2414]], "relaxed_in": "r²SCAN", "starting_structure": "a calculated one from the Materials Project"}, "ground_state": {"method": "r²SCAN", "program": "dft", "energy_above_hull_meV_per_atom": 31, "magnetic_order": "none"}, "notes_on_the_results": {"notes": ["By Löwdin's projections in the DFT code, Ir's d orbitals hold 8.10 electrons, and dxy + dx²−y² − (dxz + dyz)/2 − dz² is −0.01, with z along the axis of Vzz. These counts move charge from anions to cations, so they compare only between sites with like neighbours, and to about 0.03 electron. A positive imbalance makes Vzz more positive, but uneven p orbitals, which aren't counted, often outweigh it.", "The gradient at Ir is less sure than the known error says.", "The remaining notes are on the crystal's structure and ground state.", "Another structure of this formula, one built by analogy with a form of IrIn₃, in space group Pnma, lies 23 meV per atom below the crystal."]}, "run_times": {"this_property": ["r²SCAN single point with electric field gradients (16 atoms, 128 k-points): 25 s on 4 vCPUs (Intel Xeon).", "r²SCAN single point (16 atoms, 128 k-points): 20 s on 4 vCPUs (AMD EPYC).", "Together these used 3.0 vCPU-minutes."]}}